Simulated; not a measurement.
{"formula": "NaNb3O8", "space_group": "Ibam", "property": "infrared spectrum", "method": {"name": "r²SCAN, from the harmonic vibrations at Γ and the Born charges", "program": "dft", "known_error": "In our tests of r²SCAN on 200 measured infrared and Raman lines of 41 crystals, half of the frequencies were within 1.6% and nine in ten within 7%, soft ones worst, but no intensity was compared with a measurement."}, "notes": ["By symmetry, the optical modes are 9Ag + 11B1g + 8B2g + 8B3g, seen in Raman spectra alone; 7B1u + 10B2u + 10B3u, seen in infrared spectra alone; and 6Au, seen in neither.", "Only a few kinds of bond are examined in naming a mode's motion, so it may also stretch others.", "The lines are at their harmonic, transverse frequencies. Stability away from Γ wasn't calculated. Intensities are areas, averaged over directions and for a mole of the formula as it's written. A relative one has the largest as 100, and is null where symmetry forbids the line. Brackets give the direction of the field that is absorbed. Only the main shares of the kinetic energy are given.", "The remaining notes are on the crystal's structure and ground state.", "A real form can lie above another if it is made at high pressure or temperature. DFT can also misrank two forms, as r²SCAN puts rutile above anatase, and hcp Co above bcc.", "The gap in r²SCAN is typically 20 to 30% too narrow, by our tests."], "caution": "Some of these results are doubtful; see the notes after them.", "structure": {"cell": {"a": 7.35, "b": 10.272, "c": 7.089}, "sites": [["Na", "4a", 0, 0, 0.25], ["Nb", "4b", 0.5, 0, 0.25], ["Nb", "8j", 0.2467, 0.2371, 0], ["O", "8j", 0.0183, 0.1653, 0], ["O", "8j", 0.1038, 0.5789, 0], ["O", "16k", 0.1992, 0.3619, 0.1995]], "relaxed_in": "r²SCAN", "starting_structure": "a measured one from the Crystallography Open Database"}, "values": {"infrared_active_lines": 27, "strongest_line_cm-1": 521, "its_intensity_km_per_mol": 3627, "total_intensity_km_per_mol": 18537, "highest_polar_longitudinal_frequency_cm-1": 863, "lines": [{"frequency_cm-1": 85, "symmetry": "B3u (∥ a)", "relative_intensity": 14, "raman_active": false, "kinetic_energy": "O 71%, Nb 18%"}, {"frequency_cm-1": 97, "symmetry": "B3u (∥ a)", "relative_intensity": 4, "raman_active": false, "kinetic_energy": "Nb 61%, O 26%"}, {"frequency_cm-1": 111, "symmetry": "B3g", "relative_intensity": null, "raman_active": true, "kinetic_energy": "Na 96%"}, {"frequency_cm-1": 118, "symmetry": "B2u (∥ b)", "relative_intensity": 34, "raman_active": false, "kinetic_energy": "O 69%, Nb 29%"}, {"frequency_cm-1": 130, "symmetry": "Ag", "relative_intensity": null, "raman_active": true, "kinetic_energy": "Nb 80%, O 20%"}, {"frequency_cm-1": 132, "symmetry": "B3u (∥ a)", "relative_intensity": 10, "raman_active": false, "kinetic_energy": "Na 68%, Nb 19%"}, {"frequency_cm-1": 135, "symmetry": "Au", "relative_intensity": null, "raman_active": false, "kinetic_energy": "Nb 88%"}, {"frequency_cm-1": 140, "symmetry": "B2g", "relative_intensity": null, "raman_active": true, "kinetic_energy": "Nb 75%, Na 17%"}, {"frequency_cm-1": 143, "symmetry": "B1g", "relative_intensity": null, "raman_active": true, "kinetic_energy": "Nb 63%, Na 19%, O 19%"}, {"frequency_cm-1": 143, "symmetry": "B3g", "relative_intensity": null, "raman_active": true, "kinetic_energy": "Nb 91%"}, {"frequency_cm-1": 147, "symmetry": "B1u (∥ c)", "relative_intensity": 0, "raman_active": false, "kinetic_energy": "Na 83%"}, {"frequency_cm-1": 152, "symmetry": "B2u (∥ b)", "relative_intensity": 2, "raman_active": false, "kinetic_energy": "Na 46%, O 28%, Nb 26%"}, {"frequency_cm-1": 166, "symmetry": "Ag", "relative_intensity": null, "raman_active": true, "kinetic_energy": "O 59%, Nb 41%"}, {"frequency_cm-1": 170, "symmetry": "B2g", "relative_intensity": null, "raman_active": true, "kinetic_energy": "Na 54%, Nb 28%, O 19%"}, {"frequency_cm-1": 175, "symmetry": "B1u (∥ c)", "relative_intensity": 6, "raman_active": false, "kinetic_energy": "Nb 58%, O 36%"}, {"frequency_cm-1": 187, "symmetry": "B1g", "relative_intensity": null, "raman_active": true, "kinetic_energy": "Na 62%, Nb 30%"}, {"frequency_cm-1": 194, "symmetry": "B3g", "relative_intensity": null, "raman_active": true, "kinetic_energy": "O 79%, Nb 21%"}, {"frequency_cm-1": 202, "symmetry": "B2g", "relative_intensity": null, "raman_active": true, "kinetic_energy": "O 64%, Na 28%"}, {"frequency_cm-1": 206, "symmetry": "B2u (∥ b)", "relative_intensity": 8, "raman_active": false, "kinetic_energy": "Na 43%, O 33%, Nb 24%"}, {"frequency_cm-1": 216, "symmetry": "Au", "relative_intensity": null, "raman_active": false, "kinetic_energy": "O 95%"}, {"frequency_cm-1": 225, "symmetry": "B1g", "relative_intensity": null, "raman_active": true, "kinetic_energy": "Nb 56%, O 30%"}, {"frequency_cm-1": 233, "symmetry": "Ag", "relative_intensity": null, "raman_active": true, "kinetic_energy": "Nb 59%, O 41%"}, {"frequency_cm-1": 245, "symmetry": "B3g", "relative_intensity": null, "raman_active": true, "kinetic_energy": "O 63%, Nb 34%"}, {"frequency_cm-1": 251, "symmetry": "B1g", "relative_intensity": null, "raman_active": true, "kinetic_energy": "O 89%"}, {"frequency_cm-1": 252, "symmetry": "B1u (∥ c)", "relative_intensity": 24, "raman_active": false, "kinetic_energy": "O 85%"}, {"frequency_cm-1": 260, "symmetry": "B3u (∥ a)", "relative_intensity": 19, "raman_active": false, "kinetic_energy": "O 61%, Nb 39%"}, {"frequency_cm-1": 262, "symmetry": "B2g", "relative_intensity": null, "raman_active": true, "kinetic_energy": "O 90%"}, {"frequency_cm-1": 263, "symmetry": "B1u (∥ c)", "relative_intensity": 14, "raman_active": false, "kinetic_energy": "O 57%, Nb 43%"}, {"frequency_cm-1": 281, "symmetry": "B2g", "relative_intensity": null, "raman_active": true, "kinetic_energy": "O 69%, Nb 31%"}, {"frequency_cm-1": 297, "symmetry": "B1g", "relative_intensity": null, "raman_active": true, "kinetic_energy": "O 65%, Nb 32%"}, {"frequency_cm-1": 306, "symmetry": "B3u (∥ a)", "relative_intensity": 14, "raman_active": false, "kinetic_energy": "O 68%, Nb 31%"}, {"frequency_cm-1": 306, "symmetry": "Au", "relative_intensity": null, "raman_active": false, "kinetic_energy": "O 100%"}, {"frequency_cm-1": 310, "symmetry": "Ag", "relative_intensity": null, "raman_active": true, "kinetic_energy": "O 91%"}, {"frequency_cm-1": 321, "symmetry": "B2u (∥ b)", "relative_intensity": 1, "raman_active": false, "kinetic_energy": "O 89%"}, {"frequency_cm-1": 329, "symmetry": "B3g", "relative_intensity": null, "raman_active": true, "kinetic_energy": "O 100%"}, {"frequency_cm-1": 334, "symmetry": "B2u (∥ b)", "relative_intensity": 24, "raman_active": false, "kinetic_energy": "Nb 54%, O 46%"}, {"frequency_cm-1": 350, "symmetry": "B1u (∥ c)", "relative_intensity": 5, "raman_active": false, "kinetic_energy": "O 98%"}, {"frequency_cm-1": 363, "symmetry": "B1g", "relative_intensity": null, "raman_active": true, "kinetic_energy": "O 72%, Nb 28%"}, {"frequency_cm-1": 370, "symmetry": "B3u (∥ a)", "relative_intensity": 31, "raman_active": false, "kinetic_energy": "O 78%, Nb 21%", "motion": "stretches Nb–O"}, {"frequency_cm-1": 373, "symmetry": "B1g", "relative_intensity": null, "raman_active": true, "kinetic_energy": "O 59%, Nb 40%"}, {"frequency_cm-1": 378, "symmetry": "B2u (∥ b)", "relative_intensity": 6, "raman_active": false, "kinetic_energy": "O 65%, Nb 35%"}, {"frequency_cm-1": 396, "symmetry": "Ag", "relative_intensity": null, "raman_active": true, "kinetic_energy": "O 99%"}, {"frequency_cm-1": 418, "symmetry": "Au", "relative_intensity": null, "raman_active": false, "kinetic_energy": "O 99%"}, {"frequency_cm-1": 431, "symmetry": "B2u (∥ b)", "relative_intensity": 5, "raman_active": false, "kinetic_energy": "O 84%, Nb 16%"}, {"frequency_cm-1": 434, "symmetry": "B3u (∥ a)", "relative_intensity": 5, "raman_active": false, "kinetic_energy": "O 81%, Nb 18%"}, {"frequency_cm-1": 435, "symmetry": "B3g", "relative_intensity": null, "raman_active": true, "kinetic_energy": "O 51%, Nb 48%", "motion": "stretches Nb–O"}, {"frequency_cm-1": 444, "symmetry": "B2g", "relative_intensity": null, "raman_active": true, "kinetic_energy": "O 58%, Nb 41%", "motion": "stretches Nb–O"}, {"frequency_cm-1": 445, "symmetry": "Ag", "relative_intensity": null, "raman_active": true, "kinetic_energy": "O 98%"}, {"frequency_cm-1": 483, "symmetry": "B1g", "relative_intensity": null, "raman_active": true, "kinetic_energy": "O 78%, Nb 22%"}, {"frequency_cm-1": 490, "symmetry": "Au", "relative_intensity": null, "raman_active": false, "kinetic_energy": "O 94%", "motion": "stretches Nb–O"}, {"frequency_cm-1": 501, "symmetry": "B1u (∥ c)", "relative_intensity": 91, "raman_active": false, "kinetic_energy": "O 89%", "motion": "stretches Nb–O"}, {"frequency_cm-1": 517, "symmetry": "B2g", "relative_intensity": null, "raman_active": true, "kinetic_energy": "O 96%", "motion": "stretches Nb–O"}, {"frequency_cm-1": 520, "symmetry": "B3g", "relative_intensity": null, "raman_active": true, "kinetic_energy": "O 100%", "motion": "stretches Nb–O"}, {"frequency_cm-1": 521, "symmetry": "B2u (∥ b)", "relative_intensity": 100, "raman_active": false, "kinetic_energy": "O 75%, Nb 25%", "motion": "stretches Nb–O"}, {"frequency_cm-1": 559, "symmetry": "B3u (∥ a)", "relative_intensity": 27, "raman_active": false, "kinetic_energy": "O 79%, Nb 21%", "motion": "stretches Nb–O"}, {"frequency_cm-1": 631, "symmetry": "B1g", "relative_intensity": null, "raman_active": true, "kinetic_energy": "O 89%", "motion": "stretches Nb–O"}, {"frequency_cm-1": 634, "symmetry": "B3u (∥ a)", "relative_intensity": 52, "raman_active": false, "kinetic_energy": "O 94%", "motion": "stretches Nb–O"}, {"frequency_cm-1": 668, "symmetry": "Ag", "relative_intensity": null, "raman_active": true, "kinetic_energy": "O 93%", "motion": "stretches Nb–O"}, {"frequency_cm-1": 674, "symmetry": "B1u (∥ c)", "relative_intensity": 2, "raman_active": false, "kinetic_energy": "O 99%", "motion": "stretches Nb–O"}, {"frequency_cm-1": 684, "symmetry": "B2u (∥ b)", "relative_intensity": 4, "raman_active": false, "kinetic_energy": "O 87%", "motion": "stretches Nb–O"}, {"frequency_cm-1": 694, "symmetry": "B2g", "relative_intensity": null, "raman_active": true, "kinetic_energy": "O 97%", "motion": "stretches Nb–O"}, {"frequency_cm-1": 714, "symmetry": "B3g", "relative_intensity": null, "raman_active": true, "kinetic_energy": "O 97%", "motion": "stretches Nb–O"}, {"frequency_cm-1": 743, "symmetry": "Ag", "relative_intensity": null, "raman_active": true, "kinetic_energy": "O 99%", "motion": "stretches Nb–O"}, {"frequency_cm-1": 772, "symmetry": "B1g", "relative_intensity": null, "raman_active": true, "kinetic_energy": "O 96%", "motion": "stretches Nb–O"}, {"frequency_cm-1": 774, "symmetry": "B3u (∥ a)", "relative_intensity": 8, "raman_active": false, "kinetic_energy": "O 99%", "motion": "stretches Nb–O"}, {"frequency_cm-1": 795, "symmetry": "Au", "relative_intensity": null, "raman_active": false, "kinetic_energy": "O 100%", "motion": "stretches Nb–O"}, {"frequency_cm-1": 833, "symmetry": "Ag", "relative_intensity": null, "raman_active": true, "kinetic_energy": "O 99%", "motion": "stretches Nb–O"}, {"frequency_cm-1": 850, "symmetry": "B2u (∥ b)", "relative_intensity": 0, "raman_active": false, "kinetic_energy": "O 94%", "motion": "stretches Nb–O"}, {"frequency_cm-1": 863, "symmetry": "B1g", "relative_intensity": null, "raman_active": true, "kinetic_energy": "O 94%", "motion": "stretches Nb–O"}]}, "ground_state": {"method": "r²SCAN", "program": "dft", "energy_above_hull_meV_per_atom": 13, "magnetic_order": "none"}, "notes_on_the_results": {"notes": ["The second strongest line, at 501 cm⁻¹, is 91% as strong as the strongest, so a small error could make them change places.", "The Born charges, as means over directions and each element's atoms, are 1.19 for Na, 6.76 for Nb and −2.68 for O. A line's dipole needn't follow from the mean Born charges, since their principal values run from 5.50 to 8.24 for Nb and from −5.02 to −0.97 for O.", "The remaining notes are on the crystal's structure and ground state.", "The crystal lies 13 meV per atom above another structure of this formula, one built by analogy with a form of LiNb₃O₈, in space group P2_1/c."]}, "run_times": {"this_property": ["r²SCAN DFPT Γ-point phonons, permittivity and Born charges with their ground state (24 atoms, 72 k-points, further k-points of its own for the field's response): 3.8 min on 4 vCPUs (AMD EPYC)."]}}